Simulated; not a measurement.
{"formula": "Co(AsF6)2", "space_group": "P-1", "property": "altermagnetism and spin splitting", "method": {"name": "r²SCAN+U+rVV10 (U = 2.3 eV on Co)", "program": "dft", "known_error": "Its classing of a given order agreed with a second analysis for all 137 antiferromagnets in our tests, so it is as sure as the calculated order and structure."}, "notes": ["The remaining notes are on the crystal's structure and ground state.", "In our tests on five chlorides and bromides, the gap in r²SCAN with a U was up to 1.5 eV too narrow. We have tested no fluoride, whose gap may be several eV too narrow.", "r²SCAN+U+rVV10 can choose the wrong magnetic order, or give one to a crystal that really has none."], "values": {"is_altermagnet": false, "largest_spin_moment_within_a_sphere_μB": 2.66}, "structure": {"cell": {"a": 4.825, "b": 5.192, "c": 8.333, "alpha": 74.59, "beta": 89.95, "gamma": 62.34}, "sites": [["Co", "1a", 0, 0, 0], ["As", "2i", 0.2591, 0.5064, 0.7382], ["F", "2i", 0.0196, 0.2719, 0.4316], ["F", "2i", 0.0031, 0.7215, 0.866], ["F", "2i", 0.0756, 0.2699, 0.7962], ["F", "2i", 0.4358, 0.7282, 0.7141], ["F", "2i", 0.4789, 0.7344, 0.0645], ["F", "2i", 0.4843, 0.7369, 0.3586]], "relaxed_in": "r²SCAN+U+rVV10 (U = 2.3 eV on Co)", "starting_structure": "a guess, made by putting other elements into another crystal's structure, and relaxing or resizing it with learned potentials"}, "ground_state": {"method": "r²SCAN+U+rVV10", "program": "dft", "energy_above_hull_meV_per_atom": 0, "magnetic_order": "antiferromagnetic"}, "notes_on_the_results": {"notes": ["In the calculated order, spins are parallel out to 4.82 Å, and opposed in all of the Co–Co pairs at 5.19 Å. The real crystal's pattern can be another.", "It isn't an altermagnet, since a translation takes one spin's atoms to the other's, which makes the two spins' bands the same at every k-point. None of the orders that were searched is one."]}}